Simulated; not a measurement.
{"formula": "Ti2TeS2", "space_group": "P2_1/m", "property": "magnetic ground state among collinear orders", "method": {"name": "r²SCAN", "program": "dft", "known_error": "On metals with no moment on V to Ni or in an f shell in our tests, it told rightly whether a magnet has a net moment or is an antiferromagnet in 4 of 7, gave moments to 7 of 18 that have no magnetic order, and made weak magnets' moments several times too large. Its competing phases and elements may have used any of our builds. Put on one zero, their energies agreed within 0.13 meV per atom in nine of ten, but about one magnetic run in fifty ended in another state."}, "notes": ["The values leave out spin–orbit coupling."], "caution": "Some of these results are doubtful; see the notes after them.", "values": {"magnetic_order": "none", "kind_of_order_is_decided_in_this_method": true, "net_moment_μB_per_formula_unit": 0.0}, "structure": {"cell": {"a": 6.366, "b": 3.548, "c": 9.264, "beta": 104}, "sites": [["Ti", "2e", 0.1469, 0.25, 0.1905], ["Ti", "2e", 0.2797, 0.25, 0.5027], ["Te", "2e", 0.7377, 0.25, 0.0009], ["S", "2e", 0.5206, 0.25, 0.3374], ["S", "2e", 0.96, 0.25, 0.6472]], "relaxed_in": "r²SCAN", "starting_structure": "a calculated one from the Open Quantum Materials Database"}, "ground_state": {"method": "r²SCAN", "program": "dft", "energy_above_hull_meV_per_atom": 82}, "notes_on_the_results": {"notes": ["No lower state came from starting with parallel or opposed spins.", "The ground state's bands, in r²SCAN, touch or overlap only slightly, and that functional can close a real gap."]}}